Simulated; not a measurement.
{"material": "amorphous B₂Ti₂O₇ on GaN", "family": "amorphous insulators on GaN and silicon carbide", "design": {"channel": "GaN", "host": "B", "guest": "Ti", "share": 0.5, "nitrogen": 0}, "what": "one cell of amorphous B₂Ti₂O₇", "formula": "Ti20B20O70", "method": "Quenched from the melt with the learned potential PET-MAD, which also gave the vibrations, and relaxed with its cell in r²SCAN (our DFT code). The gap with vibrations is from one snapshot, so its difference from the gap at rest is noisy. A gap is at Γ. It passes over one filled level for every 20 anions, and up to as many empty ones that are spread over fewer than ten atoms. The optical permittivity is from r²SCAN in VASP.", "check_against_measurements": {"summary": "Barriers for holes were compared with 18 photoemission values from three groups, mostly of simple oxides on GaN. A change of insulator within one group's values was 0.63 eV off, against 1.03 eV for predicting no change, but among the metal oxides alone it was hardly better than predicting no change. Barriers for electrons failed the same check (1.6 eV off, no better than no change), and oxynitrides, the interface's own dipole and the other properties are unchecked.", "properties": {"barrier for holes": {"bar": "missed, with an error in a change of 0.63 eV, where 0.5 was allowed and predicting no change gives 1.03", "least_change_taken_as_resolved": "0.65 eV"}}, "failed": {"barrier for electrons": "an error in a change of 1.63 eV, against a bar of 0.50 and 1.60 for predicting no change"}}, "known_limit": "Against 12 measured cases on GaN and SiC, ten of this method's conduction edges were within about 0.8 eV, as often high as low. MgO's was about 3 eV too low, and that of an oxide of Al and Ti 1.5 eV too high. So a change in the barrier for electrons between insulators was no better than predicting none.", "caveats": ["By our own rule, a cell is partly crystallised if its cations' strongest Bragg peak is over half a perfect crystal's. Glassy ones have 0.15 to 0.4 of it, and some lie between.", "The hybrid's gaps of these glasses can miss those of real films by about 2 eV either way. Silica's is 9.9 eV against a measured 8.9 (Afanas'ev and Stesmans, 2000), and MgO's barriers on GaN are 2.3 eV for holes and 0.1 for electrons, against a measured 1.2 and 2.8 (Supardan and colleagues, 2019)."], "quench_ps": 14.1, "partly_crystallised": false, "density_g_cm3": 2.419, "optical_permittivity_zz": 3.236, "gap_ev": {"r2scan": 3.754, "hse06": 5.032, "dielectric_dependent_pbe0": 6.41, "dielectric_dependent_pbe0_with_vibrations": 6.036}, "cations": {"B": {"anions_around": 3.0, "median_bond_angstrom": 1.368}, "Ti": {"anions_around": 4.7, "median_bond_angstrom": 1.84}}, "largest_force_left_ev_angstrom": 0.043, "structure_from_learned_potential": {"lattice_angstrom": [[11.688, 0.0, 0.0], [0.0, 11.688, 0.0], [0.0, 0.0, 11.688]], "sites_fractional": [["Ti", 0.7469, 0.9141, 0.8965], ["O", 0.3226, 0.3613, 0.8596], ["O", 0.4717, 0.9937, 0.4746], ["Ti", 0.6768, 0.7454, 0.4651], ["B", 0.5495, 0.0048, 0.5577], ["Ti", 0.46, 0.3138, 0.8059], ["O", 0.5459, 0.4106, 0.0446], ["B", 0.7784, 0.9277, 0.1465], ["B", 0.4486, 0.6022, 0.7608], ["O", 0.0787, 0.7699, 0.9345], ["B", 0.0603, 0.9013, 0.6471], ["O", 0.2978, 0.0161, 0.2295], ["O", 0.7348, 0.5359, 0.4945], ["B", 0.1318, 0.0451, 0.5242], ["B", 0.3894, 0.053, 0.1693], ["B", 0.6584, 0.4465, 0.4993], ["O", 0.3609, 0.6323, 0.4746], ["O", 0.8637, 0.6688, 0.4233], ["B", 0.3973, 0.1205, 0.9501], ["O", 0.5913, 0.396, 0.8145], ["O", 0.8195, 0.95, 0.0388], ["O", 0.6984, 0.5582, 0.7533], ["O", 0.768, 0.3497, 0.1442], ["Ti", 0.1187, 0.2807, 0.2108], ["O", 0.1679, 0.9461, 0.8853], ["O", 0.312, 0.0878, 0.8761], ["B", 0.7417, 0.1606, 0.831], ["O", 0.5397, 0.9519, 0.6615], ["O", 0.8796, 0.0963, 0.4293], ["O", 0.657, 0.1373, 0.3135], ["O", 0.5949, 0.1917, 0.1294], ["O", 0.7016, 0.8451, 0.166], ["O", 0.5976, 0.8677, 0.8853], ["O", 0.1994, 0.3053, 0.3412], ["Ti", 0.8698, 0.4583, 0.1804], ["Ti", 0.9633, 0.0578, 0.127], ["O", 0.3545, 0.8972, 0.8242], ["O", 0.9292, 0.476, 0.0179], ["O", 0.0081, 0.3812, 0.2048], ["O", 0.4637, 0.7091, 0.7162], ["B", 0.9872, 0.1247, 0.3917], ["O", 0.6524, 0.6647, 0.3294], ["O", 0.4641, 0.5861, 0.8745], ["O", 0.7511, 0.4494, 0.9188], ["Ti", 0.8061, 0.6762, 0.7294], ["Ti", 0.9844, 0.702, 0.5234], ["O", 0.7174, 0.8875, 0.4179], ["O", 0.0294, 0.6598, 0.1168], ["Ti", 0.4036, 0.4918, 0.5359], ["O", 0.2185, 0.3413, 0.1003], ["B", 0.2774, 0.9764, 0.8616], ["O", 0.4822, 0.0691, 0.2434], ["O", 0.0974, 0.1612, 0.094], ["B", 0.8526, 0.5059, 0.9359], ["O", 0.0429, 0.9329, 0.1182], ["O", 0.7915, 0.5967, 0.143], ["Ti", 0.3472, 0.03, 0.3857], ["O", 0.7264, 0.2121, 0.9329], ["O", 0.6449, 0.0784, 0.5397], ["O", 0.691, 0.3373, 0.5213], ["O", 0.121, 0.6478, 0.478], ["O", 0.2203, 0.996, 0.4679], ["O", 0.0044, 0.8529, 0.5558], ["B", 0.2831, 0.629, 0.1477], ["O", 0.7308, 0.7447, 0.6141], ["O", 0.477, 0.1976, 0.9125], ["O", 0.735, 0.2215, 0.73], ["O", 0.3984, 0.0711, 0.0557], ["O", 0.3317, 0.5472, 0.0802], ["B", 0.4165, 0.7376, 0.4537], ["Ti", 0.7488, 0.0342, 0.3822], ["Ti", 0.6777, 0.6892, 0.1823], ["Ti", 0.6608, 0.3021, 0.0428], ["O", 0.8513, 0.4817, 0.3366], ["O", 0.8892, 0.5981, 0.8733], ["B", 0.8186, 0.5586, 0.4134], ["Ti", 0.493, 0.8528, 0.7711], ["O", 0.7588, 0.0453, 0.8201], ["B", 0.5795, 0.1352, 0.2277], ["O", 0.3208, 0.3727, 0.4874], ["B", 0.0474, 0.1883, 0.9878], ["O", 0.1394, 0.5235, 0.9256], ["O", 0.0704, 0.1308, 0.4746], ["O", 0.8255, 0.9995, 0.2285], ["B", 0.2877, 0.2859, 0.4134], ["Ti", 0.2212, 0.7036, 0.3706], ["O", 0.9499, 0.1251, 0.9789], ["B", 0.1059, 0.8507, 0.8549], ["O", 0.2593, 0.6021, 0.2593], ["O", 0.5235, 0.7577, 0.4897], ["O", 0.3459, 0.8099, 0.3945], ["O", 0.1232, 0.7933, 0.2915], ["O", 0.0096, 0.1447, 0.2781], ["O", 0.0902, 0.2698, 0.9177], ["O", 0.5509, 0.655, 0.0992], ["Ti", 0.1127, 0.7902, 0.1359], ["O", 0.2572, 0.736, 0.105], ["O", 0.4947, 0.2473, 0.6652], ["O", 0.8199, 0.8049, 0.8216], ["Ti", 0.1989, 0.379, 0.9544], ["Ti", 0.0284, 0.6163, 0.9669], ["B", 0.6799, 0.4704, 0.8244], ["O", 0.5458, 0.4725, 0.4858], ["O", 0.1079, 0.0068, 0.6341], ["O", 0.9358, 0.6339, 0.6508], ["Ti", 0.6384, 0.2228, 0.6118], ["O", 0.4164, 0.5104, 0.6919], ["O", 0.3448, 0.1838, 0.4133], ["O", 0.0666, 0.838, 0.7456], ["Ti", 0.4759, 0.5462, 0.0239]]}, "structure_after_r2scan": {"lattice_angstrom": [[11.722, -0.069, 0.231], [-0.069, 11.412, -0.37], [0.231, -0.37, 11.788]], "sites_fractional": [["Ti", 0.7495, 0.9155, 0.9078], ["O", 0.3415, 0.3495, 0.8605], ["O", 0.4675, 0.0131, 0.5004], ["Ti", 0.6791, 0.7482, 0.4724], ["B", 0.554, 0.0217, 0.5711], ["Ti", 0.4788, 0.2842, 0.844], ["O", 0.5405, 0.3762, 0.9936], ["B", 0.7824, 0.9311, 0.1559], ["B", 0.4628, 0.6133, 0.7616], ["O", 0.0755, 0.7554, 0.8808], ["B", 0.015, 0.9177, 0.6331], ["O", 0.293, 0.9978, 0.2613], ["O", 0.7178, 0.5377, 0.484], ["B", 0.1146, 0.0568, 0.5281], ["B", 0.3822, 0.034, 0.1966], ["B", 0.6479, 0.4428, 0.5052], ["O", 0.3647, 0.639, 0.4674], ["O", 0.8586, 0.658, 0.4116], ["B", 0.3785, 0.0975, 0.9841], ["O", 0.6134, 0.3706, 0.7727], ["O", 0.8216, 0.9585, 0.0488], ["O", 0.7138, 0.5436, 0.7332], ["O", 0.7634, 0.3493, 0.1198], ["Ti", 0.1238, 0.2945, 0.2025], ["O", 0.1524, 0.9439, 0.8441], ["O", 0.2792, 0.0805, 0.9258], ["B", 0.763, 0.1386, 0.8235], ["O", 0.5558, 0.9618, 0.6679], ["O", 0.8814, 0.1136, 0.4362], ["O", 0.6571, 0.1287, 0.3174], ["O", 0.5846, 0.1873, 0.1465], ["O", 0.7018, 0.8478, 0.1689], ["O", 0.5953, 0.9072, 0.8997], ["O", 0.2065, 0.3103, 0.329], ["Ti", 0.8697, 0.4571, 0.168], ["Ti", 0.962, 0.0641, 0.1336], ["O", 0.3536, 0.9132, 0.8238], ["O", 0.9262, 0.4807, 0.005], ["O", 0.0122, 0.3956, 0.1922], ["O", 0.491, 0.7246, 0.7374], ["B", 0.9864, 0.1372, 0.3876], ["O", 0.6463, 0.6719, 0.3295], ["O", 0.4947, 0.5736, 0.8624], ["O", 0.7583, 0.4391, 0.8957], ["Ti", 0.813, 0.6695, 0.7225], ["Ti", 0.9816, 0.6964, 0.5046], ["O", 0.7252, 0.8912, 0.4279], ["O", 0.0335, 0.6828, 0.096], ["Ti", 0.3943, 0.5006, 0.5371], ["O", 0.2251, 0.3529, 0.0924], ["B", 0.261, 0.9773, 0.8642], ["O", 0.4782, 0.0582, 0.2619], ["O", 0.1022, 0.1661, 0.0913], ["B", 0.8597, 0.4977, 0.9157], ["O", 0.051, 0.9403, 0.1146], ["O", 0.8106, 0.607, 0.1571], ["Ti", 0.3418, 0.0291, 0.4154], ["O", 0.7078, 0.184, 0.9217], ["O", 0.6499, 0.0933, 0.5454], ["O", 0.6895, 0.3429, 0.5421], ["O", 0.125, 0.645, 0.4635], ["O", 0.2176, 0.0039, 0.5094], ["O", 0.987, 0.8538, 0.5354], ["B", 0.2946, 0.6446, 0.134], ["O", 0.7399, 0.7447, 0.6151], ["O", 0.4651, 0.1617, 0.9381], ["O", 0.7696, 0.2016, 0.7287], ["O", 0.3858, 0.0457, 0.0836], ["O", 0.3466, 0.5616, 0.0609], ["B", 0.4202, 0.7485, 0.4614], ["Ti", 0.7477, 0.0444, 0.4018], ["Ti", 0.685, 0.689, 0.1863], ["Ti", 0.6538, 0.2757, 0.0421], ["O", 0.8329, 0.4634, 0.3245], ["O", 0.9045, 0.5815, 0.8483], ["B", 0.8056, 0.5484, 0.4027], ["Ti", 0.4996, 0.8788, 0.7822], ["O", 0.8008, 0.0259, 0.8156], ["B", 0.5742, 0.1259, 0.2412], ["O", 0.297, 0.3859, 0.4936], ["B", 0.0468, 0.1933, 0.9927], ["O", 0.1495, 0.5198, 0.9212], ["O", 0.0813, 0.1334, 0.4511], ["O", 0.8347, 0.998, 0.2402], ["B", 0.2768, 0.2924, 0.4155], ["Ti", 0.2287, 0.7113, 0.369], ["O", 0.9419, 0.1406, 0.9963], ["B", 0.0803, 0.8523, 0.8195], ["O", 0.2746, 0.618, 0.245], ["O", 0.5249, 0.7673, 0.5014], ["O", 0.3505, 0.8242, 0.4103], ["O", 0.1264, 0.8, 0.301], ["O", 0.0007, 0.1625, 0.2748], ["O", 0.0931, 0.2664, 0.917], ["O", 0.578, 0.6226, 0.0909], ["Ti", 0.12, 0.8037, 0.1485], ["O", 0.2623, 0.7505, 0.0968], ["O", 0.5047, 0.2027, 0.7059], ["O", 0.7962, 0.7797, 0.846], ["Ti", 0.2063, 0.3755, 0.9469], ["Ti", 0.034, 0.6191, 0.9482], ["B", 0.6956, 0.4533, 0.8], ["O", 0.5339, 0.4553, 0.4899], ["O", 0.0504, 0.0306, 0.624], ["O", 0.9417, 0.6306, 0.6313], ["Ti", 0.6485, 0.239, 0.6484], ["O", 0.4039, 0.5399, 0.6872], ["O", 0.3305, 0.1889, 0.4246], ["O", 0.0077, 0.8598, 0.7318], ["Ti", 0.4889, 0.5322, 0.0059]]}, "run_times": ["r²SCAN and HSE06 on the channel's crystal in our DFT code (4 atoms): 11 s on 16 vCPUs (Intel Xeon).", "melt, quench and vibrations of the glass with PET-MAD, 6 runs (110 atoms): 1,914 to 2,860 s each on 4 vCPUs (AMD EPYC).", "r²SCAN relaxation of the glass in our DFT code, 6 runs (110 atoms): 242 to 987 s each on 16 vCPUs (AMD EPYC, Intel Xeon).", "levels of the glass in our DFT code, once with HSE06 and twice with dielectric-dependent PBE0, 6 runs (110 atoms): 272 to 730 s each on 16 vCPUs (AMD EPYC, Intel Xeon).", "melt and quench of the insulator on the channel with PET-MAD, 10 runs (298 atoms): 1,290 to 2,021 s each on 16 vCPUs (AMD EPYC).", "r²SCAN relaxation of the stack in our DFT code, 10 runs (388 atoms): 454 to 888 s each on 16 vCPUs (AMD EPYC)."]}